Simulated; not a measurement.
{"formula": "MnScInSe3", "space_group": "Cmcm", "property": "altermagnetism and spin splitting", "method": {"name": "r²SCAN+rVV10", "program": "dft", "known_error": "Its classing of a given order agreed with a second analysis for all 137 antiferromagnets in our tests, so it is as sure as the calculated order and structure."}, "notes": ["In the calculated order, spins are opposed in all of the Mn–Mn pairs at 3.92 Å and in none at 5.52 Å. The real crystal's pattern can be another.", "The remaining notes are on the crystal's structure and ground state.", "Without a U, the gap in r²SCAN+rVV10 of a compound with moments on an open d shell can be several times too narrow.", "r²SCAN+rVV10 can choose the wrong magnetic order, or give one to a crystal that really has none."], "values": {"is_altermagnet": false, "largest_spin_moment_within_a_sphere_μB": 4.03}, "structure": {"cell": {"a": 3.919, "b": 13.971, "c": 10.567}, "sites": [["Mn", "4c", 0, 0.4426, 0.25], ["Sc", "4a", 0, 0, 0], ["In", "4c", 0, 0.738, 0.25], ["Se", "4c", 0, 0.057, 0.25], ["Se", "8f", 0, 0.3678, 0.0399]], "relaxed_in": "r²SCAN+rVV10", "starting_structure": "a calculated one from the Alexandria database"}, "ground_state": {"method": "r²SCAN+rVV10", "program": "dft", "energy_above_hull_meV_per_atom": 64, "magnetic_order": "antiferromagnetic"}, "notes_on_the_results": {"notes": ["It isn't an altermagnet, since a translation takes one spin's atoms to the other's, which makes the two spins' bands the same at every k-point. None of the orders that were searched is one."]}}